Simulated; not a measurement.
{"material": "amorphous SiO₂/largely crystalline HfO₂ with an oxide layer of 50% Dy and 50% Ti", "family": "dipole layers between amorphous silica and largely crystalline hafnia", "design": {"dopant": "Dy", "codopant": "Ti", "share": 50}, "added_cations_1e14_per_cm2": {"Dy": 3.63, "Ti": 3.63}, "method": "Learned potentials made this structure. NEP89 quenched the two films, and PET-MAD relaxed them, and then, with every mass set to 25 u, melted the middle of the stack at 5000 K, held it at 3200 K for 4.5 ps, cooled it to 1400 K in 9 ps and then to 100 K, and relaxed it. r²SCAN in our DFT code at 500 eV (PAW, Γ point, dipole correction) then relaxed it for up to 12 steps, towards 0.12 eV/Å. Atoms tagged 0 stayed where the potentials put them, and those tagged 2 moved as one body. The undoped stacks' and crystalline oxides' values were calculated beforehand in our DFT code, with the same PAW files. A threshold shift is the vacuum step of a blank, which is the same stack with a layer of HfO₂, less this stack's. The learned potential is poor for open 4f shells, so it melted Y in place of Dy, and only the DFT relaxation tells the two apart. There Dy is trivalent, with its 4f electrons held in the core, so their levels are left out of the gap.", "check_against_measurements": "This method missed its check: for six elements, differences between mean shifts were 0.32 V off, where 0.25 was allowed and predicting no change gives 0.44. That supports a large change's direction, and not its size. The other quantities are unchecked. Measured with Dy alone, in other stacks: about −0.25 V from a 1 nm cap, of which an unknown share reached the interface (Van Elshocht et al., Journal of Vacuum Science and Technology B 27, 209, 2009). Measured with Ti alone, in other stacks: about +0.25 V for 1 nm of its oxide (Maeng et al., Applied Physics Letters 96, 082905, 2010).", "limits": "There is no silicon channel, gate metal or fixed charge, and the layer was put at the interface by hand. The potentials have no explicit long-range electrostatics. PET-MAD's energies favour large dipoles more than r²SCAN's do, so it probably exaggerates differences between layers. The slab's free faces can set its gap. The melt's height is fixed by an assumed volume for each oxide, which the added thickness mostly repeats.", "note": "This is one small glass. Its step scatters from glass to glass by 0.6 to 1.2 V, depending on the layer, so only the mean of many is a prediction. A state's shares are as our DFT code divides it among the atoms, and another division would give other shares.", "caution": "Some of these results are doubtful; see the notes after them.", "zero_of_the_shifts": "The blank only adds HfO₂ to HfO₂, which should shift nothing, yet its vacuum step lies 0.26 ± 0.05 V from that of the stack with no layer, for an unknown cause. So the zero of these shifts is unsure by about that much, and those from the blank were mostly more negative than the measured ones. This layer's mean shift is negative from the blank and positive from the stack with no layer, so the calculation doesn't show which way it moves a threshold.", "threshold_shift_of_all_cells_V": {"mean": -0.219, "standard_error": 0.068, "cells": 127, "mean_from_the_stack_with_no_layer": 0.053}, "r2SCAN": {"vacuum_step_hafnia_less_silica_eV": -1.801, "slab_gap_eV": 3.727, "highest_filled_state_shares": {"Si": 0.0, "O": 0.95, "Hf": 0.04, "Dy": 0.0, "Ti": 0.0}, "lowest_empty_state_shares": {"Si": 0.01, "O": 0.21, "Hf": 0.02, "Dy": 0.01, "Ti": 0.74}, "threshold_shift_V": 0.107, "largest_force_left_eV_per_angstrom": 0.101, "dopants": {"Dy": {"effective_coordination_number": 5.24, "oxygen_bond_angstrom": 2.256, "share_of_its_oxygens_on_Si": 0.11, "share_of_its_oxygens_on_Hf": 0.78}, "Ti": {"effective_coordination_number": 3.97, "oxygen_bond_angstrom": 1.835, "share_of_its_oxygens_on_Si": 0.47, "share_of_its_oxygens_on_Hf": 0.41}}, "Si_O_Si_bridges": 42, "oxygens_on_one_Si": 12, "O_O_bonds": 0}, "structure_from_the_learned_potentials": {"cell_angstrom": [10.5, 10.5, 29.0], "elements": "Si O O O O O Si O O O O O Si Si O Si O O O Si O O O Si O Si Si Si O O Si Si O Si Si Si O O O Si Si O Si O O Si O O O O O Si O Si O O O O Si O Si O Si O O O O O O O O O O O O O O O Hf Hf O O O O O Hf Hf Hf Hf O O O O O O O Hf O Hf Hf O Hf O Hf Hf O O O O O Hf O O O O O O Hf O O O Hf O O Hf Hf O Hf O O Hf O Hf Hf O Hf O O O O O O Hf Hf O O Dy O Ti Dy O Ti O O O Ti Ti O Dy Dy O O O O O O", "tags": "1101111100111111100001001000011101100010000010000010101010100010111001111112221212212121112122112122222122211121121221121211111222122122111222111111111111111111111111", "positions_angstrom": [[9.912, 1.961, 11.738], [10.402, 3.406, 12.351], [5.498, 1.942, 7.728], [2.559, 8.78, 12.565], [8.326, 1.808, 12.031], [5.136, 8.077, 11.884], [2.347, 6.611, 9.351], [3.659, 3.569, 18.24], [8.62, 5.064, 6.628], [3.021, 6.167, 7.934], [4.908, 5.218, 10.595], [7.64, 4.648, 10.784], [6.433, 8.423, 10.936], [6.158, 4.381, 11.258], [3.286, 6.117, 12.448], [10.022, 4.927, 12.826], [7.566, 7.277, 11.15], [2.45, 4.68, 5.725], [6.457, 4.384, 7.957], [3.416, 8.642, 6.189], [3.221, 0.674, 7.368], [8.51, 6.077, 8.974], [1.993, 8.897, 6.985], [6.089, 3.212, 6.906], [6.068, 4.74, 12.824], [8.752, 9.887, 7.25], [2.376, 6.126, 6.419], [6.188, 8.374, 7.74], [5.011, 3.895, 5.902], [3.841, 1.542, 9.855], [3.437, 4.926, 11.249], [4.46, 2.144, 11.253], [9.232, 0.253, 5.95], [8.443, 6.036, 10.587], [7.042, 4.753, 14.14], [0.744, 7.982, 7.512], [3.233, 3.182, 7.72], [9.786, 8.64, 7.422], [0.992, 7.445, 9.03], [7.53, 5.58, 7.744], [8.826, 3.444, 6.529], [0.48, 1.343, 7.568], [0.002, 1.269, 6.008], [3.533, 9.895, 5.159], [2.224, 5.236, 10.224], [3.462, 3.5, 6.121], [7.404, 2.807, 6.058], [4.726, 8.61, 7.122], [8.807, 0.345, 8.569], [3.287, 2.171, 5.214], [6.592, 6.082, 15.011], [3.953, 1.818, 8.27], [0.207, 0.687, 12.4], [2.821, 0.724, 5.762], [2.959, 3.584, 14.524], [9.991, 2.781, 5.601], [5.878, 2.846, 10.855], [9.069, 2.975, 8.071], [3.557, 7.742, 11.854], [6.768, 6.92, 7.322], [9.789, 1.638, 8.628], [0.836, 6.633, 6.581], [2.149, 2.247, 15.039], [7.237, 9.408, 7.076], [7.013, 9.838, 11.42], [10.255, 1.917, 10.14], [8.603, 4.912, 13.662], [3.229, 7.18, 5.508], [1.272, 0.677, 5.247], [9.79, 5.867, 11.479], [2.986, 1.861, 16.39], [6.08, 8.503, 9.35], [3.564, 7.118, 18.125], [9.006, 5.372, 20.172], [8.981, 3.586, 18.427], [10.099, 5.339, 23.792], [2.042, 5.345, 23.831], [7.61, 3.597, 22.023], [2.453, 1.723, 18.44], [0.894, 0.089, 23.412], [6.427, 0.331, 17.962], [10.136, 3.588, 21.835], [2.043, 8.838, 23.832], [6.298, 5.365, 19.816], [4.843, 5.351, 23.773], [10.342, 0.097, 19.729], [3.474, 8.843, 22.297], [10.457, 3.6, 19.788], [2.488, 5.31, 18.163], [3.435, 3.372, 11.715], [4.845, 1.85, 23.775], [9.014, 8.833, 20.116], [10.136, 7.091, 21.835], [4.885, 7.095, 21.815], [1.037, 1.868, 19.962], [8.997, 1.802, 20.188], [8.727, 5.346, 22.319], [3.702, 0.012, 18.283], [8.726, 1.846, 22.319], [0.894, 7.091, 23.414], [7.612, 7.098, 22.024], [6.135, 0.099, 23.407], [4.844, 8.848, 23.771], [2.373, 8.898, 18.617], [0.895, 3.59, 23.414], [2.356, 0.091, 22.014], [4.884, 3.594, 21.819], [3.697, 8.753, 20.181], [9.187, 5.035, 16.413], [1.001, 3.383, 17.892], [6.136, 3.598, 23.406], [0.7, 5.584, 13.763], [6.146, 8.792, 19.716], [7.284, 5.348, 23.836], [4.264, 5.08, 16.237], [2.358, 3.594, 22.017], [10.099, 8.847, 23.791], [2.614, 5.567, 14.63], [6.414, 3.54, 17.952], [2.045, 1.84, 23.831], [6.274, 1.895, 19.954], [6.136, 7.098, 23.404], [3.746, 5.351, 20.092], [3.854, 7.205, 14.988], [5.035, 7.079, 19.637], [7.771, 5.289, 18.422], [1.216, 0.066, 18.147], [3.475, 1.843, 22.3], [7.286, 1.85, 23.841], [7.608, 0.1, 22.025], [5.11, 3.605, 19.723], [7.283, 8.85, 23.837], [3.474, 5.346, 22.299], [5.174, 0.109, 19.656], [2.355, 7.094, 22.012], [8.726, 8.849, 22.318], [8.919, 6.952, 18.192], [1.036, 5.394, 19.574], [1.044, 8.867, 20.114], [4.883, 0.096, 21.818], [10.103, 1.84, 23.788], [10.134, 0.087, 21.832], [10.301, 7.186, 19.711], [7.759, 1.794, 18.472], [0.568, 2.544, 15.314], [8.694, 2.084, 16.486], [9.145, 0.131, 15.389], [3.24, 7.597, 10.264], [9.948, 3.399, 16.605], [7.708, 8.889, 18.141], [6.228, 6.889, 17.711], [5.194, 6.602, 16.046], [7.395, 0.244, 14.114], [9.036, 0.18, 18.188], [0.429, 9.438, 14.599], [6.881, 0.765, 12.534], [1.42, 10.12, 13.31], [6.618, 3.446, 14.954], [4.988, 3.042, 16.232], [10.11, 7.07, 16.188], [8.687, 8.714, 16.156], [3.741, 1.842, 20.116], [2.349, 0.991, 14.033], [0.904, 7.594, 17.939], [4.951, 1.122, 12.387], [1.621, 5.673, 16.33]]}, "structure_after_r2SCAN": {"cell_angstrom": [10.5, 10.5, 29.0], "elements": "Si O O O O O Si O O O O O Si Si O Si O O O Si O O O Si O Si Si Si O O Si Si O Si Si Si O O O Si Si O Si O O Si O O O O O Si O Si O O O O Si O Si O Si O O O O O O O O O O O O O O O Hf Hf O O O O O Hf Hf Hf Hf O O O O O O O Hf O Hf Hf O Hf O Hf Hf O O O O O Hf O O O O O O Hf O O O Hf O O Hf Hf O Hf O O Hf O Hf Hf O Hf O O O O O O Hf Hf O O Dy O Ti Dy O Ti O O O Ti Ti O Dy Dy O O O O O O", "tags": "1101111100111111100001001000011101100010000010000010101010100010111001111112221212212121112122112122222122211121121221121211111222122122111222111111111111111111111111", "positions_angstrom": [[9.866, 1.848, 11.721], [10.395, 3.273, 12.357], [5.498, 1.942, 7.728], [2.529, 8.588, 12.52], [8.278, 1.758, 12.001], [5.14, 7.963, 11.87], [2.312, 6.564, 9.333], [3.628, 3.226, 17.989], [8.62, 5.064, 6.628], [3.021, 6.167, 7.934], [4.865, 5.118, 10.428], [7.615, 4.577, 10.65], [6.437, 8.34, 10.934], [6.125, 4.301, 11.094], [3.293, 5.971, 12.367], [9.974, 4.798, 12.745], [7.567, 7.189, 11.156], [2.45, 4.68, 5.725], [6.457, 4.384, 7.957], [3.416, 8.642, 6.189], [3.221, 0.674, 7.368], [8.531, 6.088, 8.946], [1.993, 8.897, 6.985], [6.089, 3.212, 6.906], [6.006, 4.677, 12.655], [8.752, 9.887, 7.25], [2.376, 6.126, 6.419], [6.188, 8.374, 7.74], [5.011, 3.895, 5.902], [3.828, 1.448, 9.834], [3.422, 4.823, 11.131], [4.47, 2.06, 11.209], [9.232, 0.253, 5.95], [8.432, 5.966, 10.543], [6.971, 4.593, 13.967], [0.744, 7.982, 7.512], [3.233, 3.182, 7.72], [9.786, 8.64, 7.422], [0.979, 7.433, 9.032], [7.53, 5.58, 7.744], [8.826, 3.444, 6.529], [0.48, 1.343, 7.568], [0.002, 1.269, 6.008], [3.533, 9.895, 5.159], [2.168, 5.164, 10.169], [3.462, 3.5, 6.121], [7.404, 2.807, 6.058], [4.726, 8.61, 7.122], [8.807, 0.345, 8.569], [3.287, 2.171, 5.214], [6.531, 5.885, 14.89], [3.953, 1.818, 8.27], [0.075, 0.509, 12.34], [2.821, 0.724, 5.762], [2.846, 3.348, 14.366], [9.991, 2.781, 5.601], [5.86, 2.759, 10.731], [9.069, 2.975, 8.071], [3.57, 7.599, 11.818], [6.768, 6.92, 7.322], [9.789, 1.638, 8.628], [0.836, 6.633, 6.581], [2.09, 1.972, 14.834], [7.237, 9.408, 7.076], [7.014, 9.745, 11.437], [10.256, 1.885, 10.14], [8.53, 4.801, 13.515], [3.229, 7.18, 5.508], [1.272, 0.677, 5.247], [9.788, 5.74, 11.406], [2.933, 1.54, 16.162], [6.086, 8.464, 9.355], [3.514, 6.772, 17.896], [8.946, 5.031, 19.941], [8.921, 3.249, 18.218], [10.047, 4.99, 23.548], [1.99, 4.995, 23.587], [7.558, 3.247, 21.779], [2.404, 1.372, 18.201], [0.842, -0.26, 23.168], [6.388, -0.046, 17.762], [10.084, 3.239, 21.59], [1.991, 8.489, 23.587], [6.237, 5.002, 19.61], [4.792, 5.001, 23.529], [10.288, -0.254, 19.472], [3.422, 8.494, 22.052], [10.406, 3.253, 19.554], [2.45, 4.944, 17.988], [3.438, 3.289, 11.642], [4.793, 1.501, 23.53], [8.957, 8.5, 19.85], [10.084, 6.741, 21.591], [4.833, 6.746, 21.57], [0.98, 1.515, 19.717], [8.937, 1.433, 19.935], [8.675, 4.997, 22.075], [3.655, -0.335, 18.043], [8.674, 1.497, 22.075], [0.842, 6.742, 23.169], [7.56, 6.749, 21.779], [6.083, -0.251, 23.162], [4.792, 8.499, 23.526], [2.315, 8.553, 18.369], [0.844, 3.241, 23.17], [2.304, -0.259, 21.769], [4.832, 3.244, 21.574], [3.643, 8.413, 19.936], [9.126, 4.678, 16.184], [0.955, 3.056, 17.684], [6.084, 3.248, 23.162], [0.606, 5.48, 13.722], [6.1, 8.442, 19.507], [7.232, 4.999, 23.592], [4.239, 4.788, 15.993], [2.306, 3.244, 21.772], [10.047, 8.498, 23.547], [2.57, 5.339, 14.502], [6.355, 3.189, 17.711], [1.994, 1.491, 23.587], [6.221, 1.551, 19.722], [6.084, 6.749, 23.159], [3.683, 5.002, 19.85], [3.76, 6.984, 14.897], [4.989, 6.745, 19.416], [7.706, 4.943, 18.221], [1.164, -0.274, 17.902], [3.424, 1.494, 22.055], [7.235, 1.5, 23.597], [7.556, -0.249, 21.78], [5.062, 3.245, 19.484], [7.232, 8.5, 23.593], [3.422, 4.996, 22.055], [5.122, -0.252, 19.42], [2.304, 6.744, 21.768], [8.674, 8.5, 22.073], [8.865, 6.58, 17.949], [0.973, 5.065, 19.354], [0.999, 8.526, 19.879], [4.831, -0.253, 21.574], [10.052, 1.491, 23.543], [10.082, -0.262, 21.588], [10.246, 6.846, 19.461], [7.696, 1.445, 18.237], [0.5, 2.163, 15.14], [8.594, 1.794, 16.278], [9.161, -0.184, 15.315], [3.255, 7.505, 10.232], [9.877, 3.063, 16.4], [7.663, 8.525, 17.912], [6.174, 6.561, 17.561], [5.11, 6.356, 15.916], [7.371, 0.094, 14.1], [9.006, -0.159, 17.884], [0.474, 9.262, 14.518], [6.881, 0.674, 12.544], [1.35, 9.922, 13.157], [6.555, 3.23, 14.688], [4.94, 2.743, 15.978], [10.049, 6.699, 15.943], [8.654, 8.355, 15.926], [3.685, 1.505, 19.872], [2.352, 0.792, 13.76], [0.811, 7.297, 17.698], [4.975, 1.081, 12.372], [1.582, 5.362, 16.186]]}, "notes_on_the_results": {"known_limit": "Where our DFT code holds a lanthanide's 4f shell in the core, it uses pslibrary's PAW files with an added f projector. That projector was set by agreement with VASP, so a repeat in VASP isn't wholly independent. "}, "run_times": ["melt and quench of 2 cells with the learned potential PET-MAD, 64 runs (166 atoms): 2,446 to 5,198 s each on 4 vCPUs (AMD EPYC, Intel Xeon).", "r²SCAN relaxation in our DFT code, 127 runs (166 atoms): 114 to 1,018 s each on 16 vCPUs (AMD EPYC, Intel Xeon).", "HSE06 single point in our DFT code, 4 runs (166 atoms): 541 to 1,932 s each on 16 vCPUs (AMD EPYC, Intel Xeon)."]}